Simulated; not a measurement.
{"formula": "Ba2RhO4", "space_group": "I4/mmm", "property": "relaxed structure and formation energy", "method": {"name": "r²SCAN", "program": "dft", "known_error": "On oxides and halides in our tests, it missed measured formation enthalpies by 0.07 eV per atom and volumes by 1% on average. Its competing phases and elements may have used one too. Put on one zero, their energies agreed within 0.13 meV per atom in nine of ten, but about one magnetic run in fifty ended in another state."}, "notes": ["A learned potential took the relaxation's first steps, and DFT finished it. No distortion of lower symmetry was looked for, except any that an order of spins or orbitals brings, so the crystal may be unstable against one.", "The hull is built from a list of measured and predicted phases of these elements, in the same method. Most of those were relaxed by a learned potential and then loosely by DFT, which in a few left the potential's cell as it was.", "In our tests the cohesive energies of 22 transition metals missed by 0.4 eV per atom on average, and a compound carries its elements' errors in proportion.", "The states at the Fermi level are averaged over about 0.1 eV.", "A label such as O1 counts that element's sites, in the structure's order.", "The formation energy is relative to bcc Ba, fcc Rh and O₂ molecules.", "Without a U, r²SCAN can turn an insulating oxide or halide with moments into a metal.", "The calculation leaves out spin–orbit coupling, which is strong on Rh, and can change or remove the moments, and with them the order and any gap.", "r²SCAN can give a metal moments that are too large, or that the real one lacks, and can choose the wrong order."], "caution": "Some of these results are doubtful; see the notes after them.", "structure": {"cell": {"a": 4.005, "c": 13.319}, "sites": [["Ba", "4e", 0, 0, 0.3556], ["Rh", "2a", 0, 0, 0], ["O", "4c", 0, 0.5, 0], ["O", "4e", 0, 0, 0.1538]], "relaxed_in": "r²SCAN", "before_relaxation": {"source": "a calculated one, made by putting other elements into a structure from the Materials Project or the Crystallography Open Database and relaxing it with the learned potential PET-OMat", "space_group": "I4/mmm", "cell": {"a": 4.057, "c": 13.458}, "sites": [["Ba", "4e", 0, 0, 0.3565], ["Rh", "2a", 0, 0, 0], ["O", "4c", 0, 0.5, 0], ["O", "4e", 0, 0, 0.1535]]}}, "values": {"formation_energy_eV_per_atom": -2.151, "energy_above_hull_meV_per_atom": 10, "cohesive_energy_eV_per_atom": 5.13, "band_gap_eV": 0.0, "states_at_fermi_level_per_eV_per_atom": 0.4, "unenhanced_sommerfeld_coefficient_mJ_per_K2_per_mol_of_atoms": 0.93, "density_g_per_cm3": 6.86, "volume_Å3_per_atom": 15.26, "magnetic_order": "ferromagnetic", "kind_of_order_is_decided_in_this_method": false, "net_moment_μB_per_formula_unit": 1.13, "dimensions_of_bonding": 3, "is_polar": false, "nearest_neighbours_Å": {"Rh–O": 2.0, "Ba–O": 2.69}, "neighbours": {"Ba": "9 O (1 at 2.69, 4 at 2.78 and 4 at 2.83 Å)", "Rh": "6 O (4 at 2.00 and 2 at 2.05 Å) [RhO₆ octahedron]", "O1": "2 Rh at 2.00 Å (180° apart) and 4 Ba at 2.78 Å", "O2": "1 Rh at 2.05 Å and 5 Ba (1 at 2.69 and 4 at 2.83 Å)"}, "shortest_distances_of_other_pairs_Å": {"Ba–Rh": 3.42, "Ba–Ba": 3.85}, "lowest_mixture_of_other_formulas": [{"formula": "Ba5Rh2O9", "space_group": "P321", "share_of_atoms": 0.653, "formation_energy_eV_per_atom": -2.247, "structure_is_by_analogy": true}, {"formula": "Ba4Rh3O10", "space_group": "P2_1/c", "share_of_atoms": 0.347, "formation_energy_eV_per_atom": -2.0, "structure_is_by_analogy": true}], "energy_above_that_mixture_meV_per_atom": 10}, "notes_on_the_results": {"notes": ["Through its 9 O, Ba shares faces with 5 Ba and 4 Rh, edges with 4 Ba, and corners with 8 Ba and 1 Rh. Through its 6 O, Rh shares faces with 8 Ba, and corners with 2 Ba and 4 Rh (Rh–O–Rh 180°).", "Another structure of this formula, one built by analogy with a form of Sr₂RhO₄, in space group I4_1/acd, is level with the crystal, and has nearly the same volume.", "The magnetic order is undecided, since the lowest states are too close to rank with confidence."]}, "run_times": {"relaxation_and_ground_state": ["r²SCAN single point, 13 runs: from 5 s (7 atoms, 243 k-points, light settings) to 27 s (7 atoms, 1,152 k-points, spin-polarised) on 4 vCPUs (AMD EPYC), summing to 2.6 min.", "r²SCAN single point, 6 runs (spin-polarised): from 9 s (14 atoms, 144 k-points, light settings) to 51 s (28 atoms, 288 k-points) on 16 vCPUs (AMD EPYC), summing to 2.2 min.", "r²SCAN relaxation, 4 runs (spin-polarised): from 9 s (7 atoms, 400 k-points, 4 steps) to 41 s (14 atoms, 576 k-points, 4 steps) on 16 vCPUs (AMD EPYC), summing to 1.8 min.", "r²SCAN single point (14 atoms, 128 k-points, spin-polarised, light settings): 64 s on 16 vCPUs (AMD EPYC).", "r²SCAN single point with band energies (7 atoms, 1,152 k-points, bands at 184 k-points, spin-polarised): 17 s on 16 vCPUs (AMD EPYC).", "Together these used 97 vCPU-minutes."]}}